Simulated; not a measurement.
{"formula": "ZrSeS", "space_group": "P2_1/m", "property": "electric field gradients and quadrupole couplings", "method": {"name": "r²SCAN+rVV10", "program": "dft", "known_error": "In our tests on 74 crystals, 83 quadrupole couplings of various elements lay typically 10% from the measured ones, and within 25% four times in five, though small ones can be far off."}, "notes": ["The gradients are for atoms at rest. Vzz is the tensor's principal value of largest size. A coupling is the size of eQVzz/h, for the isotope's tabulated quadrupole moment Q (Stone, IAEA, INDC(NDS)-0833, 2021)."], "caution": "The crystal's structure or ground state is in some doubt; see the notes after the results.", "structure": {"cell": {"a": 6.459, "b": 3.732, "c": 6.075, "beta": 90.66}, "sites": [["Zr", "2e", 0.2452, 0.25, 0.0046], ["Se", "2e", 0.5866, 0.25, 0.2603], ["S", "2e", 0.9141, 0.25, 0.7647]], "relaxed_in": "r²SCAN+rVV10", "starting_structure": "a calculated one from the Alexandria database"}, "values": {"sites": {"Zr": {"Vzz_1e21_V_per_m2": -1.28, "asymmetry": 0.18, "isotope": "91Zr", "quadrupole_coupling_size_MHz": 5.47, "highest_NQR_line_MHz": 1.63}, "Se": {"Vzz_1e21_V_per_m2": 1.19, "asymmetry": 0.24}, "S": {"Vzz_1e21_V_per_m2": -0.41, "asymmetry": 0.58, "Vzz_axis": "along b", "isotope": "33S", "quadrupole_coupling_size_MHz": 0.69, "highest_NQR_line_MHz": 0.364}}}, "ground_state": {"method": "r²SCAN+rVV10", "program": "dft", "energy_above_hull_meV_per_atom": 2, "magnetic_order": "none"}, "notes_on_the_results": {"notes": ["By Löwdin's projections, S's p orbital along the axis of Vzz holds 1.54 electrons, and the two across it 1.54 each on average. These counts move charge from anions to cations, so they compare only between sites with like neighbours, and to about 0.03 electron. In our tests an imbalance of under 0.2 electron followed the gradient poorly.", "The remaining notes are on the crystal's structure and ground state.", "At its size, the gap in r²SCAN+rVV10 is typically 20 to 40% too narrow, by our tests, and can be under half the real one."]}, "run_times": {"this_property": ["r²SCAN+rVV10 single point with electric field gradients (6 atoms, 240 k-points): 16 s on 4 vCPUs (AMD EPYC).", "r²SCAN+rVV10 single point (6 atoms, 240 k-points): 17 s on 4 vCPUs (AMD EPYC).", "Together these used 2.2 vCPU-minutes."]}}